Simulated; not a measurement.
{"formula": "MgCdSe2", "space_group": "Pmc2_1", "property": "Seebeck coefficient against doping and temperature", "of": {"carriers": "holes"}, "method": {"name": "Boltzmann equation at a constant relaxation time, on HSE06's bands with spin–orbit coupling, as our own script fitted them to its levels and r²SCAN's", "program": "The DFT code and BoltzTraP2 26.3.1", "known_error": "In our only tests with gaps over 1 eV in r²SCAN, on three oxides and TiCoSb, whose gaps reach 2.2 eV, it fell short of all 14 measured coefficients, typically by a third."}, "notes": ["BoltzTraP2 interpolated the bands from 118 k-points that symmetry leaves distinct, and misses further points near the edges by about 1 meV.", "Each mass is that of one parabolic band with as many holes and the same conductivity or Seebeck coefficient.", "The values without an axis are for grains of all orientations side by side.", "While one sign of carrier conducts, the coefficient depends on how the relaxation time changes with energy, and not on its length. The second set of values has scattering in proportion to the density of states, which in doped crystals missed measurements by more, nearly always falling short, and sometimes had the wrong sign.", "Doping only moves the Fermi level in the static crystal's bands, which is crude at 10²¹ per cm³. Phonon drag and polarons are left out, and whether the crystal can be so doped or so heated isn't calculated.", "The remaining notes are on the crystal's structure and ground state.", "The gap in r²SCAN+rVV10 is typically 20 to 30% too narrow, by our tests."], "caution": "Some of these results are doubtful; see the notes after them.", "structure": {"cell": {"a": 4.265, "b": 7.364, "c": 6.928}, "sites": [["Mg", "2a", 0, 0.1665, 0], ["Cd", "2b", 0.5, 0.3317, 0.4983], ["Se", "2a", 0, 0.1594, 0.6297], ["Se", "2b", 0.5, 0.3269, 0.1157]], "relaxed_in": "r²SCAN+rVV10", "starting_structure": "a calculated one from the Alexandria database"}, "values": {"net_doping_per_cm3": [1e+18, 1e+19, 1e+20, 1e+21], "seebeck_coefficient_microvolt_per_K": {"300 K": [549, 353, 174, 50], "600 K": [647, 449, 256, 97], "900 K": [704, 506, 311, 138]}, "seebeck_coefficient_with_scattering_by_density_of_states_microvolt_per_K": {"300 K": [464, 273, 122, 20], "600 K": [580, 383, 197, 49], "900 K": [637, 439, 246, 77]}, "seebeck_coefficient_by_axis_microvolt_per_K": {"a": {"300 K": [531, 337, 167, 55], "600 K": [645, 448, 257, 105], "900 K": [711, 513, 319, 150]}, "b": {"300 K": [561, 364, 178, 44], "600 K": [647, 449, 254, 86], "900 K": [696, 498, 302, 123]}, "c": {"300 K": [560, 363, 177, 49], "600 K": [649, 451, 257, 96], "900 K": [704, 506, 310, 136]}}, "conductivity_over_relaxation_time_1e18_per_ohm_m_s": {"300 K": [0.023, 0.23, 2.2, 20], "600 K": [0.021, 0.21, 2.1, 19], "900 K": [0.02, 0.2, 2.0, 18]}, "conductivity_over_relaxation_time_by_axis_1e18_per_ohm_m_s": {"a": {"300 K": [0.028, 0.27, 2.5, 22], "600 K": [0.024, 0.24, 2.3, 21], "900 K": [0.022, 0.22, 2.2, 21]}, "b": {"300 K": [0.019, 0.19, 1.9, 17], "600 K": [0.019, 0.19, 1.8, 16], "900 K": [0.017, 0.17, 1.7, 14]}, "c": {"300 K": [0.023, 0.23, 2.3, 20], "600 K": [0.022, 0.22, 2.2, 19], "900 K": [0.02, 0.2, 2.0, 18]}}, "fermi_level_below_the_valence_band_top_eV": {"300 K": [-0.09, -0.03, 0.04, 0.21], "600 K": [-0.25, -0.13, 0.0, 0.2], "900 K": [-0.43, -0.25, -0.07, 0.17]}, "conductivity_mass_in_electron_masses": {"300 K": [1.2, 1.2, 1.3, 1.4], "600 K": [1.3, 1.3, 1.3, 1.5], "900 K": [1.4, 1.4, 1.4, 1.6]}, "seebeck_mass_in_electron_masses": {"300 K": [1.5, 1.6, 1.6, 1.7], "600 K": [1.6, 1.6, 1.7, 1.7], "900 K": [1.7, 1.7, 1.7, 1.8]}, "highest_power_factor_over_relaxation_time_1e10_W_per_m_K2_s": {"300 K": 7.1, "600 K": 19, "900 K": 33}, "doping_at_that_power_factor_per_cm3": {"300 K": 2e+20, "600 K": 5e+20, "900 K": 1e+21}, "seebeck_coefficient_at_that_power_factor_microvolt_per_K": {"300 K": 130, "600 K": 142, "900 K": 138}, "gap_of_these_bands_eV": 2.46}, "ground_state": {"method": "r²SCAN+rVV10", "program": "dft", "energy_above_hull_meV_per_atom": 12, "magnetic_order": "none"}, "notes_on_the_results": {"notes": ["The bands are r²SCAN's, corrected by a fit to HSE06's own levels at 40 k-points. Near the edges the fit misses a point that is left out of it by about 1 meV, on average.", "The bands have a gap of 2.46 eV, against a gap of 2.07 eV in r²SCAN with spin–orbit coupling.", "Within 0.3 eV of their top, the valence bands have maxima at Γ (one valley) and at Γ (one valley, 0.03 eV lower).", "The highest power factor is sought among the dopings of 10¹⁷ to 10²¹ per cm³ that give the coefficient the carriers' own sign, and leave the Fermi level within 0.5 eV of the gap. At 900 K it is still rising at one of those limits."]}, "run_times": {"this_property": ["r²SCAN single point, 2 runs (8 atoms): 10 s (54 k-points) and 25 s (168 k-points) on 4 vCPUs (AMD EPYC).", "r²SCAN single point with band energies, 2 runs (8 atoms, 54 k-points): 15 s (bands at 4 k-points) and 29 s (bands at 68 k-points) on 4 vCPUs (AMD EPYC).", "r²SCAN+SOC single point with band energies, 4 runs (8 atoms, 54 k-points): from 16 s (bands at 9 k-points) to 40 s (bands at 62 k-points) on 16 vCPUs (Intel Xeon), summing to 1.8 min.", "r²SCAN+SOC single point with band energies, 2 runs (8 atoms, 54 k-points): 61 s (bands at 4 k-points) and 85 s (bands at 5 k-points) on 4 vCPUs (Intel Xeon).", "Gaussian-process model of a hybrid's correction to the bands, 3 runs: 1 to 2 s each on 4 vCPUs (AMD EPYC), summing to 5 s.", "HSE06+SOC single point with band energies, 2 runs (8 atoms, 16 k-points, light settings): 1.9 min (bands at 13 k-points) and 3.9 min (bands at 18 k-points) on 16 vCPUs (Intel Xeon).", "BoltzTraP2, band interpolation and Boltzmann transport (8 atoms, 16 bands, 118 irreducible k-points): 10 s on 4 vCPUs (AMD EPYC).", "BoltzTraP2, band interpolation and search for valleys (8 atoms, 16 bands, 118 irreducible k-points): 6 s on 4 vCPUs (AMD EPYC).", "Together these used 2.3 vCPU-hours."]}}